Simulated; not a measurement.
{"formula": "Ca6Rh2Au", "space_group": "Immm", "property": "relaxed structure and formation energy", "method": {"name": "r²SCAN", "program": "dft", "known_error": "On alloys and other crystals with few anions or none in our tests, it missed measured formation enthalpies by 0.05 eV per atom and volumes by 1.5% on average. Its competing phases and elements may have used any of our builds. Put on one zero, their energies agreed within 0.13 meV per atom in nine of ten, but about one magnetic run in fifty ended in another state."}, "notes": ["A learned potential took the relaxation's first steps, and DFT finished it. No distortion of lower symmetry was looked for, except any that an order of spins or orbitals brings, so the crystal may be unstable against one.", "The values with spin–orbit coupling rest on a further run, with no atom moved and the spins started along c. All the others leave it out.", "The hull is built from a list of measured and predicted phases of these elements, in the same method. Most of those were relaxed by a learned potential and then loosely by DFT, which in a few left the potential's cell as it was.", "In our tests the cohesive energies of 22 transition metals missed by 0.4 eV per atom on average, and a compound carries its elements' errors in proportion.", "The states at the Fermi level are averaged over about 0.1 eV.", "A label such as Ca1 counts that element's sites, in the structure's order.", "The formation energy is relative to fcc Ca, fcc Rh and fcc Au.", "Our list of phases has no other structure of this formula, so none was compared."], "caution": "Some of these results are doubtful; see the notes after them.", "structure": {"cell": {"a": 9.568, "b": 9.569, "c": 10.673}, "sites": [["Ca", "8l", 0, 0.3058, 0.2453], ["Ca", "8m", 0.1764, 0, 0.1596], ["Ca", "8n", 0.2848, 0.3231, 0], ["Rh", "4g", 0, 0.1914, 0], ["Rh", "4i", 0, 0, 0.3759], ["Au", "2b", 0, 0.5, 0.5], ["Au", "2d", 0.5, 0, 0.5]], "relaxed_in": "r²SCAN", "before_relaxation": {"source": "a calculated one from the Alexandria database", "space_group": "Immm", "cell": {"a": 9.527, "b": 9.6, "c": 10.79}, "sites": [["Ca", "8l", 0, 0.3033, 0.2439], ["Ca", "8m", 0.1799, 0, 0.1596], ["Ca", "8n", 0.2865, 0.3224, 0], ["Rh", "4g", 0, 0.1869, 0], ["Rh", "4i", 0, 0, 0.3727], ["Au", "2b", 0, 0.5, 0.5], ["Au", "2d", 0.5, 0, 0.5]]}}, "values": {"formation_energy_eV_per_atom": -0.417, "energy_above_hull_meV_per_atom": 45, "cohesive_energy_eV_per_atom": 3.4, "band_gap_eV": 0.0, "states_at_fermi_level_per_eV_per_atom": 0.49, "unenhanced_sommerfeld_coefficient_mJ_per_K2_per_mol_of_atoms": 1.16, "density_g_per_cm3": 4.37, "volume_Å3_per_atom": 27.14, "magnetic_order": "ferromagnetic", "kind_of_order_is_decided_in_this_method": true, "net_moment_μB_per_formula_unit": 0.43, "formation_energy_with_spin_orbit_eV_per_atom": -0.418, "band_gap_with_spin_orbit_eV": 0.0, "states_at_fermi_level_with_spin_orbit_per_eV_per_atom": 0.48, "dimensions_of_bonding": 3, "is_polar": false, "nearest_neighbours_Å": {"Rh–Rh": 2.65, "Ca–Rh": 2.84, "Rh–Au": 2.95, "Ca–Au": 3.21}, "neighbours": {"Ca1": "2 Rh at 2.84 and 3.24 Å, 2 Au at 3.21 and 3.29 Å and 9 Ca at 3.50 to 3.78 Å", "Ca2": "3 Rh (1 at 2.86 and 2 at 3.02 Å), 8 Ca at 3.38 to 3.75 Å and 1 Au at 3.53 Å", "Ca3": "3 Rh (2 at 2.98 and 1 at 3.00 Å), 2 Au at 3.21 and 3.72 Å and 7 Ca at 3.38 to 3.78 Å", "Rh1": "8 Ca (2 at 2.84, 2 at 3.00 and 4 at 3.02 Å) and 1 Au at 2.95 Å", "Rh2": "1 Rh at 2.65 Å and 8 Ca (2 at 2.86, 4 at 2.98 and 2 at 3.24 Å)", "Au1": "12 Ca (4 at 3.29, 4 at 3.53 and 4 at 3.72 Å) [icosahedron]", "Au2": "2 Rh at 2.95 Å and 8 Ca at 3.21 Å"}, "lowest_mixture_of_other_formulas": [{"formula": "Ca4RhAu", "space_group": "C2/c", "share_of_atoms": 0.444, "formation_energy_eV_per_atom": -0.52, "structure_is_from": "Alexandria"}, {"formula": "Ca5Rh2Au", "space_group": "I4/mcm", "share_of_atoms": 0.296, "formation_energy_eV_per_atom": -0.49, "structure_is_by_analogy": true}, {"formula": "Ca5Rh2", "space_group": "C2/c", "share_of_atoms": 0.259, "formation_energy_eV_per_atom": -0.333, "structure_is_from": "Alexandria"}], "energy_above_that_mixture_meV_per_atom": 45}, "notes_on_the_results": {"notes": ["DFT often gives a metal weak moments that the real one lacks, so this one's may not be real."]}, "run_times": {"relaxation_and_ground_state": ["The learned potential PET-MAD, first guess at the structure, which DFT may not use (18 atoms): 12 s on 4 vCPUs (AMD EPYC).", "r²SCAN single point, 2 runs (18 atoms): 19 s (4×4×4 k-mesh, light settings) and 40 s (3×3×3 k-mesh, spin-polarised) on 4 vCPUs (AMD EPYC).", "r²SCAN single point, 9 runs: from 12 s (18 atoms, 4×4×4 k-mesh, spin-polarised, light settings) to 1.9 min (36 atoms, 32 k-points, spin-polarised, light settings) on 16 vCPUs, summing to 7.5 min.", "r²SCAN relaxation (18 atoms, 96 k-points, spin-polarised, 6 steps): 70 s on 16 vCPUs (Intel Xeon).", "r²SCAN single point with band energies (18 atoms, 192 k-points, bands at 95 k-points, spin-polarised): 94 s on 16 vCPUs (AMD EPYC).", "r²SCAN single point with density of states, 2 runs (18 atoms, 45 k-points, 360-point k-mesh for the density of states, spin-polarised): 52 to 57 s each on 16 vCPUs (AMD EPYC).", "r²SCAN+SOC single point with density of states (18 atoms, 45 k-points, 360-point k-mesh for the density of states): 2.5 min on 16 vCPUs (AMD EPYC).", "Together these used 4.0 vCPU-hours."]}}